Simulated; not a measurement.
{"material": "amorphous SiO₂/largely crystalline HfO₂ with an oxide layer of 50% Sm and 50% Te", "family": "dipole layers between amorphous silica and largely crystalline hafnia", "design": {"dopant": "Sm", "codopant": "Te", "share": 50}, "added_cations_1e14_per_cm2": {"Sm": 3.63, "Te": 3.63}, "method": "Learned potentials made this structure. NEP89 quenched the two films, and PET-MAD relaxed them, and then, with every mass set to 25 u, melted the middle of the stack at 5000 K, held it at 3200 K for 4.5 ps, cooled it to 1400 K in 9 ps and then to 100 K, and relaxed it. r²SCAN in our DFT code at 500 eV (PAW, Γ point, dipole correction) then relaxed it for up to 12 steps, towards 0.12 eV/Å. Atoms tagged 0 stayed where the potentials put them, and those tagged 2 moved as one body. The undoped stacks' and crystalline oxides' values were calculated beforehand in our DFT code, with the same PAW files. A threshold shift is the vacuum step of a blank, which is the same stack with a layer of HfO₂, less this stack's. The learned potential is poor for open 4f shells, so it melted Y in place of Sm, and only the DFT relaxation tells the two apart. There Sm is trivalent, with its 4f electrons held in the core, so their levels are left out of the gap.", "check_against_measurements": "This method missed its check: for six elements, differences between mean shifts were 0.32 V off, where 0.25 was allowed and predicting no change gives 0.44. That supports a large change's direction, and not its size. The other quantities are unchecked. No measured shift was compared for Sm. No measured shift was compared for Te.", "limits": "There is no silicon channel, gate metal or fixed charge, and the layer was put at the interface by hand. The potentials have no explicit long-range electrostatics. PET-MAD's energies favour large dipoles more than r²SCAN's do, so it probably exaggerates differences between layers. The slab's free faces can set its gap. The melt's height is fixed by an assumed volume for each oxide, which the added thickness mostly repeats.", "note": "This is one small glass. Its step scatters from glass to glass by 0.6 to 1.2 V, depending on the layer, so only the mean of many is a prediction. A state's shares are as our DFT code divides it among the atoms, and another division would give other shares.", "caution": "Some of these results are doubtful; see the notes after them.", "zero_of_the_shifts": "The blank only adds HfO₂ to HfO₂, which should shift nothing, yet its vacuum step lies 0.26 ± 0.05 V from that of the stack with no layer, for an unknown cause. So the zero of these shifts is unsure by about that much, and those from the blank were mostly more negative than the measured ones.", "threshold_shift_of_all_cells_V": {"mean": -0.492, "standard_error": 0.078, "cells": 128, "mean_from_the_stack_with_no_layer": -0.228}, "r2SCAN": {"vacuum_step_hafnia_less_silica_eV": -1.206, "slab_gap_eV": 3.374, "highest_filled_state_shares": {"O": 0.95, "Si": 0.0, "Hf": 0.05, "Sm": 0.0, "Te": 0.0}, "lowest_empty_state_shares": {"O": 0.44, "Si": 0.0, "Hf": 0.03, "Sm": 0.02, "Te": 0.49}, "threshold_shift_V": -0.794, "largest_force_left_eV_per_angstrom": 0.104, "dopants": {"Sm": {"effective_coordination_number": 6.15, "oxygen_bond_angstrom": 2.366, "share_of_its_oxygens_on_Si": 0.35, "share_of_its_oxygens_on_Hf": 0.5}, "Te": {"effective_coordination_number": 3.12, "oxygen_bond_angstrom": 1.89, "share_of_its_oxygens_on_Si": 0.08, "share_of_its_oxygens_on_Hf": 0.42}}, "Si_O_Si_bridges": 44, "oxygens_on_one_Si": 8, "O_O_bonds": 0}, "HSE06_on_that_structure": {"vacuum_step_hafnia_less_silica_eV": -1.323, "slab_gap_eV": 4.421}, "structure_from_the_learned_potentials": {"cell_angstrom": [10.5, 10.5, 30.0], "elements": "O O O O Si O O Si O O O Si O O Si O O Si O O O O O O O O O O Si O Si O Si O O Si O Si O O O O Si O Si O O Si O O Si Si Si O O Si O O O O O Si Si O Si Si O Si Si Si O O O O O O O O O O O Hf Hf O Hf Hf O O O O O O O O O O O O O Hf O Hf O Hf O O O Hf O O O O Hf O O O O O Hf O Hf O Hf Hf Hf Hf Hf Hf Hf Hf O O O Hf Hf O O Hf O O O Hf O Hf O O O Sm O O O Sm O Te Te Te Sm O Te O O O O O O Sm", "tags": "1011110101001111001100110100100110001000100101010101011100000001010010011121111122212121112221212222221212111222111122121121111121221222222211121111111111111111111111", "positions_angstrom": [[0.9, 1.966, 9.992], [8.316, 8.392, 5.591], [5.673, 4.476, 12.083], [3.748, 0.535, 10.546], [6.547, 1.822, 14.325], [3.082, 3.052, 15.318], [6.318, 6.711, 5.413], [6.067, 4.557, 13.657], [1.421, 1.264, 5.667], [6.407, 0.698, 10.484], [6.534, 1.057, 6.092], [5.37, 5.598, 6.104], [5.141, 8.904, 10.241], [4.56, 5.135, 9.691], [7.569, 0.757, 11.632], [10.48, 3.056, 12.252], [9.181, 1.003, 5.733], [1.27, 0.757, 8.964], [7.647, 9.879, 12.461], [8.975, 1.227, 10.977], [0.269, 9.429, 5.867], [5.67, 9.144, 5.899], [8.556, 7.484, 12.412], [3.248, 7.361, 9.368], [2.613, 5.385, 7.708], [6.806, 6.38, 10.666], [7.86, 4.992, 8.269], [8.038, 2.604, 7.449], [5.413, 5.631, 10.99], [3.978, 0.631, 5.868], [2.709, 4.539, 6.323], [9.302, 6.217, 10.172], [3.935, 7.94, 10.738], [3.137, 3.019, 6.621], [5.168, 0.045, 8.165], [8.206, 8.943, 8.492], [1.432, 9.941, 9.872], [0.126, 0.5, 6.25], [1.202, 4.577, 5.731], [2.591, 0.856, 8.037], [1.6, 0.465, 12.28], [9.595, 8.329, 7.913], [6.825, 8.054, 6.174], [4.466, 6.761, 11.679], [2.78, 1.459, 6.536], [5.59, 3.144, 14.307], [8.992, 4.563, 5.929], [8.198, 7.186, 10.852], [10.44, 6.802, 5.939], [7.176, 1.826, 12.81], [10.389, 5.257, 6.412], [2.43, 10.217, 11.123], [3.793, 6.082, 8.548], [0.474, 1.733, 14.412], [9.331, 3.594, 9.946], [8.376, 8.787, 13.412], [3.939, 5.173, 5.436], [8.042, 10.459, 7.926], [7.034, 8.044, 7.803], [0.086, 0.824, 7.862], [4.993, 6.322, 7.505], [9.786, 8.22, 6.298], [7.77, 4.099, 6.919], [8.165, 8.636, 10.072], [9.235, 4.966, 9.138], [5.125, 10.469, 9.804], [6.305, 4.276, 6.261], [5.329, 0.082, 6.542], [10.066, 2.457, 10.827], [7.97, 1.132, 6.814], [10.423, 5.112, 8.046], [2.889, 8.765, 11.645], [1.851, 3.963, 20.389], [1.734, 4.082, 17.435], [5.772, 7.041, 24.533], [1.738, 6.599, 20.172], [4.298, 3.359, 20.851], [9.601, 10.134, 20.741], [4.364, 0.441, 20.931], [1.434, 0.985, 16.881], [8.534, 1.789, 22.771], [1.814, 8.786, 24.159], [4.4, 0.038, 23.06], [7.311, 7.189, 19.566], [9.648, 3.539, 23.06], [6.41, 5.803, 18.527], [5.812, 5.284, 22.577], [8.047, 9.656, 17.934], [1.844, 8.333, 16.007], [9.78, 5.395, 18.668], [8.214, 7.035, 24.586], [2.962, 0.037, 24.584], [3.285, 5.288, 22.772], [10.39, 8.227, 18.501], [0.521, 7.039, 24.531], [2.072, 10.018, 20.491], [5.772, 3.537, 24.535], [0.564, 8.785, 22.574], [2.962, 3.537, 24.587], [1.814, 5.287, 24.159], [8.213, 0.036, 24.584], [7.066, 8.786, 24.161], [6.166, 7.276, 16.944], [1.814, 1.785, 24.16], [4.46, 5.547, 18.731], [0.562, 5.288, 22.573], [0.917, 4.708, 14.645], [0.6, 8.604, 20.38], [4.249, 7.128, 20.967], [3.285, 1.788, 22.771], [8.536, 8.786, 22.77], [8.534, 5.288, 22.769], [0.489, 2.469, 17.671], [9.859, 7.069, 20.999], [2.908, 8.478, 18.599], [9.56, 3.542, 20.949], [8.213, 3.539, 24.587], [5.812, 1.779, 22.578], [0.201, 5.233, 20.492], [0.562, 1.778, 22.575], [3.969, 9.023, 20.25], [0.73, 1.741, 19.593], [7.065, 1.785, 24.162], [7.509, 9.199, 19.674], [7.16, 6.416, 15.424], [3.41, 5.315, 20.373], [2.576, 1.745, 20.494], [9.221, 1.644, 20.328], [4.399, 3.538, 23.064], [5.629, 2.032, 19.657], [2.962, 7.037, 24.585], [5.813, 8.785, 22.577], [5.444, 5.791, 14.493], [9.65, 0.038, 23.058], [7.065, 5.287, 24.162], [3.285, 8.787, 22.77], [0.522, 3.539, 24.529], [4.4, 7.039, 23.061], [5.772, 0.038, 24.533], [0.521, 0.037, 24.531], [7.161, 4.869, 16.835], [7.678, 2.954, 17.236], [6.02, 1.678, 17.593], [9.65, 7.038, 23.058], [7.276, 0.931, 20.182], [7.813, 2.172, 15.296], [9.64, 3.392, 16.473], [9.54, 3.49, 14.245], [4.311, 9.573, 16.554], [7.68, 4.825, 13.971], [9.688, 9.323, 14.136], [3.866, 1.274, 16.52], [6.707, 3.712, 19.108], [3.454, 7.935, 16.89], [2.077, 1.972, 13.441], [10.47, 6.66, 17.427], [0.871, 10.128, 15.189], [5.596, 9.347, 19.178], [2.385, 4.731, 15.772], [9.032, 2.001, 18.405], [2.848, 0.598, 14.53], [7.313, 8.323, 14.607], [5.758, 0.605, 14.979], [3.636, 1.762, 18.814], [9.038, 6.875, 16.274], [6.564, 9.553, 16.447]]}, "structure_after_r2SCAN": {"cell_angstrom": [10.5, 10.5, 30.0], "elements": "O O O O Si O O Si O O O Si O O Si O O Si O O O O O O O O O O Si O Si O Si O O Si O Si O O O O Si O Si O O Si O O Si Si Si O O Si O O O O O Si Si O Si Si O Si Si Si O O O O O O O O O O O Hf Hf O Hf Hf O O O O O O O O O O O O O Hf O Hf O Hf O O O Hf O O O O Hf O O O O O Hf O Hf O Hf Hf Hf Hf Hf Hf Hf Hf O O O Hf Hf O O Hf O O O Hf O Hf O O O Sm O O O Sm O Te Te Te Sm O Te O O O O O O Sm", "tags": "1011110101001111001100110100100110001000100101010101011100000001010010011121111122212121112221212222221212111222111122121121111121221222222211121111111111111111111111", "positions_angstrom": [[0.944, 1.992, 9.954], [8.316, 8.392, 5.591], [5.641, 4.497, 12.133], [3.748, 0.53, 10.537], [6.813, 1.875, 14.244], [3.291, 3.238, 14.851], [6.318, 6.711, 5.413], [6.164, 4.616, 13.675], [1.421, 1.264, 5.667], [6.427, 0.707, 10.441], [6.534, 1.057, 6.092], [5.37, 5.598, 6.104], [5.14, 8.91, 10.254], [4.56, 5.144, 9.704], [7.617, 0.783, 11.561], [10.556, 3.079, 12.144], [9.181, 1.003, 5.733], [1.27, 0.757, 8.964], [7.668, 9.93, 12.425], [9.034, 1.195, 10.886], [0.269, 9.429, 5.867], [5.67, 9.144, 5.899], [8.591, 7.528, 12.382], [3.258, 7.367, 9.365], [2.613, 5.385, 7.708], [6.8, 6.382, 10.7], [7.86, 4.992, 8.269], [8.038, 2.604, 7.449], [5.403, 5.636, 11.014], [3.978, 0.631, 5.868], [2.709, 4.539, 6.323], [9.293, 6.206, 10.181], [3.931, 7.946, 10.74], [3.137, 3.019, 6.621], [5.168, 0.045, 8.165], [8.206, 8.943, 8.492], [1.421, 9.943, 9.871], [0.126, 0.5, 6.25], [1.202, 4.577, 5.731], [2.591, 0.856, 8.037], [1.621, 0.473, 12.288], [9.595, 8.329, 7.913], [6.825, 8.054, 6.174], [4.452, 6.77, 11.691], [2.78, 1.459, 6.536], [5.836, 3.184, 14.389], [8.992, 4.563, 5.929], [8.196, 7.191, 10.85], [10.44, 6.802, 5.939], [7.272, 1.922, 12.679], [10.389, 5.257, 6.412], [2.429, 10.218, 11.117], [3.793, 6.082, 8.548], [0.841, 1.959, 14.36], [9.319, 3.574, 9.902], [8.453, 8.858, 13.355], [3.939, 5.173, 5.436], [8.042, 10.459, 7.926], [7.034, 8.044, 7.803], [0.086, 0.824, 7.862], [4.993, 6.322, 7.505], [9.786, 8.22, 6.298], [7.77, 4.099, 6.919], [8.157, 8.634, 10.064], [9.235, 4.966, 9.138], [5.131, 10.47, 9.801], [6.305, 4.276, 6.261], [5.329, 0.082, 6.542], [10.09, 2.452, 10.762], [7.97, 1.132, 6.814], [10.423, 5.112, 8.046], [2.875, 8.765, 11.647], [2.179, 3.914, 20.172], [2.117, 3.845, 17.154], [6.142, 7.039, 24.25], [2.056, 6.527, 19.838], [4.653, 3.352, 20.618], [9.984, 10.129, 20.526], [4.716, 0.429, 20.678], [1.8, 0.822, 16.568], [8.904, 1.788, 22.488], [2.184, 8.785, 23.876], [4.77, 0.036, 22.777], [7.51, 7.11, 19.646], [10.018, 3.538, 22.777], [6.752, 5.758, 18.459], [6.182, 5.282, 22.294], [8.481, 9.428, 18.1], [2.188, 8.259, 15.711], [10.03, 5.456, 18.433], [8.584, 7.034, 24.303], [3.332, 0.036, 24.301], [3.655, 5.286, 22.489], [10.825, 8.192, 18.155], [0.891, 7.038, 24.248], [2.404, 10.023, 20.242], [6.142, 3.535, 24.252], [0.934, 8.784, 22.292], [3.332, 3.535, 24.304], [2.184, 5.285, 23.876], [8.583, 0.035, 24.301], [7.436, 8.784, 23.878], [6.486, 7.277, 16.971], [2.184, 1.783, 23.877], [4.808, 5.431, 18.522], [0.932, 5.286, 22.29], [1.158, 4.96, 14.538], [0.936, 8.604, 20.044], [4.549, 7.123, 20.693], [3.655, 1.787, 22.488], [8.906, 8.785, 22.488], [8.904, 5.287, 22.486], [0.804, 2.281, 17.352], [10.216, 7.091, 20.715], [3.226, 8.441, 18.364], [9.906, 3.511, 20.659], [8.583, 3.537, 24.304], [6.182, 1.778, 22.295], [0.519, 5.213, 20.205], [0.932, 1.777, 22.292], [4.272, 9.016, 19.99], [1.069, 1.719, 19.291], [7.435, 1.784, 23.879], [7.787, 9.095, 19.79], [7.356, 6.488, 15.371], [3.719, 5.29, 20.135], [2.884, 1.765, 20.242], [9.551, 1.602, 20.042], [4.769, 3.537, 22.781], [5.966, 1.966, 19.515], [3.332, 7.035, 24.302], [6.183, 8.783, 22.294], [5.557, 5.835, 14.543], [10.02, 0.036, 22.775], [7.435, 5.285, 23.879], [3.655, 8.786, 22.487], [0.892, 3.538, 24.246], [4.77, 7.038, 22.778], [6.142, 0.037, 24.25], [0.891, 0.036, 24.248], [7.487, 4.892, 16.719], [8.021, 2.971, 17.11], [6.429, 1.584, 17.474], [10.02, 7.036, 22.775], [7.615, 0.874, 20.058], [8.119, 2.233, 15.148], [9.945, 3.458, 16.388], [9.755, 3.714, 14.129], [4.552, 9.631, 16.355], [7.772, 4.947, 13.839], [9.822, 9.411, 13.946], [4.194, 1.415, 16.232], [7.118, 3.637, 18.973], [3.784, 7.965, 16.636], [2.318, 2.152, 13.217], [10.775, 6.614, 17.135], [1.273, 10.081, 14.693], [5.941, 9.35, 18.972], [2.649, 4.818, 15.609], [9.351, 1.791, 18.102], [3.274, 0.799, 14.138], [7.483, 8.397, 14.607], [6.074, 0.637, 14.892], [3.98, 1.769, 18.604], [9.347, 6.85, 15.988], [6.885, 9.693, 16.629]]}, "notes_on_the_results": {"known_limit": "Where our DFT code holds a lanthanide's 4f shell in the core, it uses pslibrary's PAW files with an added f projector. That projector was set by agreement with VASP, so a repeat in VASP isn't wholly independent. "}, "run_times": ["melt and quench of 2 cells with the learned potential PET-MAD, 64 runs (166 atoms): 2,149 to 7,914 s each on 4 vCPUs (AMD EPYC, Intel Xeon).", "r²SCAN relaxation in our DFT code, 128 runs (166 atoms): 129 to 959 s each on 16 vCPUs (AMD EPYC, Intel Xeon).", "HSE06 single point in our DFT code, 4 runs (166 atoms): 522 to 1,186 s each on 16 vCPUs (AMD EPYC, Intel Xeon)."]}